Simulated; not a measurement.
{"formula": "Ti3SnH", "space_group": "Pm-3m", "property": "magnetic moments under pressure", "method": {"name": "r²SCAN, from cells of slightly less and more volume with the shape and atoms relaxed, at 0 K", "program": "dft", "known_error": "In our tests of r²SCAN on three strongly magnetic metals, the net moment's fall with pressure was within 12% of the measured one in two of them, but three times too small in YFe₂, and in 29 crystals whose d ln m/d ln V was 1 or more, another meta-GGA found no magnetic order in half, and typically differed by a factor of two in the rest."}, "notes": ["The values leave out spin–orbit coupling."], "caution": "Some of these results are doubtful; see the notes after them.", "structure": {"cell": {"a": 4.167}, "sites": [["Ti", "3c", 0, 0.5, 0.5], ["Sn", "1a", 0, 0, 0], ["H", "1b", 0.5, 0.5, 0.5]], "relaxed_in": "r²SCAN", "starting_structure": "a calculated one from the Materials Project"}, "values": {"log_moment_slope_with_log_volume": 5.06, "hydrostatic_bulk_modulus_GPa": 126}, "ground_state": {"method": "r²SCAN", "program": "dft", "energy_above_hull_meV_per_atom": 0, "magnetic_order": "antiferromagnetic", "kind_of_order_is_decided_in_this_method": false}, "notes_on_the_results": {"notes": ["With 2% less and more volume (steps of 0.02 in ln V), and the shape and atoms relaxed, in the same magnetic order, the pressure changes by +2.62 and −2.41 GPa, which is a bulk modulus of 126 GPa.", "The integral of the spin density's size, which is 0.27 μB per atom, changes by −10.25% when squeezed and by +10.01% when stretched, so d ln m/d ln V is 5.06.", "Its elastic constants didn't settle whether the structure is mechanically stable, and these results are for it with its symmetry kept.", "The remaining notes are on the crystal's structure and ground state.", "The magnetic order is undecided, since the lowest states are too close to rank with confidence. DFT often gives a metal weak moments that the real one lacks, so this one's may not be real.", "In its magnetic order, a distortion strains the crystal by up to 0.4%, which is averaged out in the structure that is given."]}, "run_times": {"this_property": ["r²SCAN relaxation in a fixed cell, 5 runs (10 atoms, 9×9×9 k-mesh, spin-polarised, 1 step): 9 to 13 s each on 16 vCPUs (AMD EPYC), summing to 53 s."]}}